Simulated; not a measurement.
{"formula": "Mg3RhSn2", "space_group": "Immm", "property": "orbital make-up of the electronic states", "method": {"name": "r²SCAN, with Löwdin's projections of the states", "program": "our DFT code", "known_error": "In our tests on 61 crystals, our DFT code and VASP agreed within 0.05 eV on a centre and 1 point on a share nine times in ten, but another choice of orbitals often changes a share by 10 to 60% of itself, and typically moves a centre by 0.1 eV, or by 0.3 for an early metal's d and 0.7 for a metal's p."}, "notes": ["Our DFT code projects the states on free atoms' orbitals, made orthogonal by Löwdin's method, and our own script averages over energy, so counts and shares are approximate.", "A shell's centre is the mean energy of the middle 80% of its filled states, over all its element's atoms, and its marks are the means around their 10% and 90% points. Its count includes its share of the bonds, so a formally empty shell has one too.", "Energies are from the Fermi level, and states are counted down to −12 eV, or −17 for Sn 5s and Sn 5p. A shell may have gaps between its marks, so its centre is a mean and needn't be a level. Weight in a distant band can pull a mark far out, and the centre too.", "Densities of states are of both spins, and are converged to about 5%, except beside narrow peaks and in dips. Those at the Fermi level are averaged over about 0.1 eV, so beside a steep edge they take in its tail.", "The rest of the states lies in shells that aren't named, such as most elements' outer s, or in no orbital, as between the atoms. Most metals' empty p shells aren't projected on, so their neighbours' counts and shares take in part of that weight.", "These states are calculated without spin–orbit coupling, which would split Sn 5p."], "values": {"filled_shells": {"Rh 4d": {"electrons_per_atom": 8.7, "centre_eV": -2.21, "lower_mark_eV": -3.7, "upper_mark_eV": -0.9}, "Sn 5s": {"electrons_per_atom": 1.7, "centre_eV": -7.53, "lower_mark_eV": -9.1, "upper_mark_eV": -3.1}, "Sn 5p": {"electrons_per_atom": 3.7, "centre_eV": -2.57, "lower_mark_eV": -5.0, "upper_mark_eV": -0.5}}, "states_at_the_fermi_level_per_eV_per_atom": 0.38, "mean_states_per_eV_per_atom_in_ranges_from_the_fermi_level": {"−1.5 to 0 eV": 0.59, "−0.3 to 0 eV": 0.42, "0 to 0.3 eV": 0.31, "0 to 1.5 eV": 0.29}, "shares_at_the_fermi_level_percent": {"Sn 5p": 58, "Rh 4d": 21, "Sn 5s": 3, "the rest": 18}, "states_at_the_fermi_level_per_eV_per_atom_of_its_element": {"Rh 4d": 0.47, "Sn 5s": 0.033, "Sn 5p": 0.67}}, "structure": {"cell": {"a": 4.178, "b": 4.314, "c": 13.743}, "sites": [["Mg", "2a", 0, 0, 0], ["Mg", "4j", 0.5, 0, 0.1528], ["Rh", "2c", 0.5, 0.5, 0], ["Sn", "4j", 0.5, 0, 0.3639]], "relaxed_in": "r²SCAN", "starting_structure": "a calculated one from the Alexandria database"}, "ground_state": {"method": "r²SCAN", "program": "our DFT code", "energy_above_hull_meV_per_atom": 70, "magnetic_order": "none"}, "notes_on_the_results": {"notes": ["Within 1.5 eV of the Fermi level the density of states, per eV and atom and averaged over about 0.1 eV, is highest (1.02) at −1.45 eV. Within 1.5 eV of the Fermi level it is lowest (0.24) at +0.70 eV."]}, "run_times": {"this_property": ["Our DFT code, r²SCAN single point with density of states (6 atoms, 9×9×9 k-mesh, 17×17×17 k-mesh for the density of states): 22 s on 16 vCPUs (AMD EPYC)."]}}